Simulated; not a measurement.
{"property": "how strain changes a point defect's energies", "host": "fcc Au", "formula": "Au", "defect": "Fe on a site of Au", "symbol": "Fe_Au", "method": "Plane-wave PAW DFT, in a supercell of 108 sites with 6×6×6 k-points, Methfessel–Paxton smearing of 0.2 eV and the defect's own symmetry, at 0 K and without vibrations, dispersion or spin–orbit coupling. It started on that site and was rattled and relaxed, and no other site was searched. PBEsol relaxed the atoms to 0.005 eV/Å without strain, and to 0.01 at each strain of the series. r²SCAN and RPBE each moved the atoms again, without strain. Each method has its own lattice and elastic constants, and its cutoff's middle is 390 eV in PBEsol, 570 eV in r²SCAN and 390 eV in RPBE. Each relaxed cell was searched for lower electronic states of that symmetry. A strained one starts from the unstrained structure and magnetic order, so another form may come lower under strain. Dipoles come from the stress less the perfect supercell's, averaged over the defect's own symmetry.", "known_error": "On about 4×4×4 k-points the main method (PBEsol, or RPBE in Fe, Co and Ni) missed 63 measured volumes of solutes and vacancies in elemental metals by just over 25% of their mean size on average, with every clear sign right, which narrowly fails a mark that was set beforehand. It was worst in iron and for both vacancies that were checked, whose contractions came out about twice the measured ones. No compound was checked. The series' departures from straight lines depend on the k-mesh, and are unsure.", "definitions": "Strain and stress are positive in tension. The conventional cell's a lies along x and its b in the plane of x and y, and tensors are listed as xx, yy, zz, yz, xz and xy. The elastic dipole is minus the formation energy's slope in the strain, with the atoms' chemical potentials fixed. The relaxation volume is that energy's slope in the pressure, where 1 Å³ is 6.24 meV/GPa. It's the crystal's change of volume at a fixed number of sites. An atom's listed neighbours are only its nearest, and may leave out bonds that are over about a tenth longer. Under biaxial strain the crystal is a film on the named plane with a free face, and under uniaxial stress a bar along the named direction with free sides, both by linear elasticity.", "notes": ["In r²SCAN the program doubted the state or energy of the defect (lowered_symmetry)."], "host_crystal": {"space_group": "Fm-3m", "a_b_c_Å": {"PBEsol": [4.083, 4.083, 4.083], "RPBE": [4.198, 4.198, 4.198]}, "volume_per_atom_Å3": {"PBEsol": 17.01, "RPBE": 18.5}, "bulk_modulus_GPa": {"PBEsol": 175, "RPBE": 121}, "elastic_constants_in_PBEsol_GPa": {"C11": 193, "C12": 166, "C44": 34}}, "structure_in_PBEsol": {"point_group_within_0.04_Å": "m-3m", "in_words": "One Fe has 12 Au at 2.84 Å, and lies on a site of Au, which in the perfect crystal has 12 neighbours at a mean 2.89 Å. The largest moments, in μB, are 3.07 on Fe.", "nearest_atoms_Å": ["Fe 0.00 0.00 0.00", "Au 2.00 2.00 0.00", "Au 2.00 0.00 2.00", "Au 2.00 0.00 -2.00", "Au -2.00 2.00 0.00", "Au -2.00 -2.00 0.00", "Au 0.00 -2.00 -2.00", "Au -2.00 0.00 2.00", "Au 0.00 2.00 2.00", "Au 0.00 -2.00 2.00", "Au 2.00 -2.00 0.00", "Au -2.00 0.00 -2.00", "Au 0.00 2.00 -2.00"]}, "change_in_the_cell's_moment_μB": {"PBEsol": 3.1, "RPBE": 3.1}, "guest's_moment_μB": {"PBEsol": 3.1, "RPBE": 3.2}, "Bader_charges_and_volumes_in_PBEsol": "Fe +0.77 e and 11.3 Å³", "elastic_dipole_eV": {"PBEsol": [-4.2, -4.2, -4.2, 0.0, 0.0, 0.0], "RPBE": [-3.1, -3.1, -3.1, 0.0, 0.0, 0.0]}, "relaxation_volume_Å3": {"PBEsol": -3.8, "RPBE": -4.1}, "agreement_of_the_methods": "Each of the defect's volumes and slopes has 3 methods. Of the 2 that aren't close to zero, they agree on every sign, and their range is a median 24% of the largest size.", "series_in_PBEsol": {"hydrostatic_pressure": {"volume_change_%": [-1.5, 0.0, 1.5], "pressure_GPa": [2.75, 0.0, -2.5], "defect": {"change_in_formation_energy_meV": [-66, 0, 60], "mean_distance_from_Fe_to_its_12_nearest_Au_Å": [2.821, 2.836, 2.85]}}, "biaxial_strain_on_(1 1 1)": {"strain_%": [-2.0, -1.0, 0.0, 1.0, 2.0], "stress_GPa": [-4.1, -1.83, 0.0, 1.45, 2.59], "volume_change_per_unit_strain": 0.62, "defect": {"change_in_formation_energy_meV": [-92, -40, 0, 14, 20], "mean_distance_from_Fe_to_its_12_nearest_Au_Å": [2.824, 2.83, 2.836, 2.841, 2.847]}}, "uniaxial_stress_along_[1 0 0]": {"strain_%": [-1.0, 0.0, 1.0], "stress_GPa": [-0.35, 0.0, 0.42], "volume_change_per_unit_strain": 0.07, "defect": {"change_in_formation_energy_meV": [-5, 0, 1], "mean_distance_from_Fe_to_its_12_nearest_Au_Å": [2.835, 2.836, 2.836]}}}, "run_times": ["PBEsol relaxation, in the DFT code (108 atoms): 214 s on 32 vCPUs (Intel Xeon).", "PBEsol relaxation and search for lower states of the perfect supercell, in the DFT code (108 atoms): 96 s on 32 vCPUs (Intel Xeon).", "PBEsol relaxation and search for lower states, in the DFT code (108 atoms): 236 s on 32 vCPUs (Intel Xeon).", "PBEsol relaxations and searches for lower states under strain of the perfect supercell, in the DFT code, 3 runs (108 atoms): 174 to 736 s each on 32 vCPUs (AMD EPYC).", "PBEsol relaxations and searches for lower states under strain, in the DFT code, 3 runs (108 atoms): 312 to 2,949 s each on 32 vCPUs (Intel Xeon).", "r²SCAN relaxation and search for lower states of the perfect supercell, in the DFT code (108 atoms): 191 s on 32 vCPUs (Intel Xeon).", "r²SCAN relaxation and search for lower states, in the DFT code (108 atoms): 1,372 s on 32 vCPUs (AMD EPYC).", "RPBE relaxation and search for lower states of the perfect supercell, in the DFT code (108 atoms): 80 s on 32 vCPUs (AMD EPYC).", "RPBE relaxation and search for lower states, in the DFT code (108 atoms): 306 s on 32 vCPUs (AMD EPYC)."]}